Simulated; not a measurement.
{"formula": "SrCuF6", "space_group": "R-3m", "property": "orbital make-up of the electronic states", "method": {"name": "r²SCAN, with Löwdin's projections of the states", "program": "our DFT code", "known_error": "In our tests on 61 crystals, our DFT code and VASP agreed within 0.05 eV on a centre and 1 point on a share nine times in ten, but another choice of orbitals often changes a share by 10 to 60% of itself, and typically moves a centre by 0.1 eV, or by 0.3 for an early metal's d and 0.7 for a metal's p."}, "notes": ["Our DFT code projects the states on free atoms' orbitals, made orthogonal by Löwdin's method, and our own script averages over energy, so counts and shares are approximate.", "A shell's centre is the mean energy of the middle 80% of its filled states, over all its element's atoms, and its marks are the means around their 10% and 90% points. Its count includes its share of the bonds, so a formally empty shell has one too.", "What a shell has below the lowest energy that is counted, as in the 2s bands of N, O and F, is left out, so its count can be short.", "Energies are from the Fermi level, and states are counted down to −12 eV. A shell may have gaps between its marks, so its centre is a mean and needn't be a level. Weight in a distant band can pull a mark far out, and the centre too.", "Densities of states are of both spins, and are converged to about 5%, except beside narrow peaks and in dips. Those at the Fermi level are averaged over about 0.1 eV, so beside a steep edge they take in its tail.", "The rest of the states lies in shells that aren't named, such as most elements' outer s, or in no orbital, as between the atoms. Most metals' empty p shells aren't projected on, so their neighbours' counts and shares take in part of that weight.", "The empty d shell of Sr is projected on for the shares, and not for the counts.", "The d shell of Sr is wide enough to take in part of the neighbours' states, so its weight at the Fermi level can be too high.", "The remaining notes are on the crystal's structure and ground state.", "Without a U, r²SCAN can turn an insulating oxide or halide with moments into a metal.", "r²SCAN can give a metal moments that are too large, or that the real one lacks, and can choose the wrong order."], "caution": "The crystal's structure or ground state is in some doubt; see the notes after the results.", "values": {"filled_shells": {"Cu 3d": {"electrons_per_atom": 8.6, "centre_eV": -4.37, "lower_mark_eV": -5.9, "upper_mark_eV": -1.4}, "F 2p": {"electrons_per_atom": 5.6, "centre_eV": -2.31, "lower_mark_eV": -4.8, "upper_mark_eV": -1.0}}, "states_at_the_fermi_level_per_eV_per_atom": 0.32, "mean_states_per_eV_per_atom_in_ranges_from_the_fermi_level": {"−1.5 to 0 eV": 0.89, "−0.3 to 0 eV": 0.34, "0 to 0.3 eV": 0.37, "0 to 1.5 eV": 0.25}, "shares_at_the_fermi_level_percent": {"F 2p": 68, "Cu 3d": 29, "Sr 4d": 1, "the rest": 2}, "states_at_the_fermi_level_per_eV_per_atom_of_its_element": {"Sr 4d": 0.015, "Cu 3d": 0.75, "F 2p": 0.29}}, "structure": {"cell": {"a": 7.162, "c": 6.618}, "sites": [["Sr", "3a", 0, 0, 0], ["Cu", "3b", 0, 0, 0.5], ["F", "18h", 0.1162, 0.8838, 0.6682]], "relaxed_in": "r²SCAN", "starting_structure": "a calculated one from the Alexandria database"}, "ground_state": {"method": "r²SCAN", "program": "our DFT code", "energy_above_hull_meV_per_atom": 0, "magnetic_order": "ferromagnetic", "kind_of_order_is_decided_in_this_method": false}, "notes_on_the_results": {"notes": ["Within 1.5 eV of the Fermi level the density of states, per eV and atom and averaged over about 0.1 eV, is highest (2.25) at the lower end of that range. Unaveraged, it is under 0.002, as in a gap or a very light band, from about +0.37 to +0.87 eV.", "The remaining notes are on the crystal's structure and ground state.", "The crystal's relaxation moved far from the starting structure.", "The crystal's relaxation began in space group R-3 with 8 atoms in the primitive cell, and ended within 0.03 Å of the higher symmetry of space group R-3m.", "The magnetic order is undecided, since the lowest states are too close to rank with confidence."]}, "run_times": {"this_property": ["Our DFT code, r²SCAN single point with density of states, 2 runs (8 atoms, 8×8×8 k-mesh, 15×15×15 k-mesh for the density of states, spin-polarised): 88 to 99 s each on 16 vCPUs (AMD EPYC).", "Of these, the runs added for the analysis of the shells (methods run: r²SCAN) used 23 vCPU-minutes.", "Of these, the runs added for the analysis of the Fermi level (methods run: r²SCAN) used 26 vCPU-minutes.", "A calculation may also rest on runs that weren't added for it."]}}